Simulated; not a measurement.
{"material": "amorphous SiO₂/largely crystalline HfO₂ with an oxide layer of 75% Ti and 25% Ce", "family": "dipole layers between amorphous silica and largely crystalline hafnia", "design": {"dopant": "Ti", "codopant": "Ce", "share": 25}, "added_cations_1e14_per_cm2": {"Ce": 1.81, "Ti": 5.44}, "method": "Learned potentials made this structure. NEP89 quenched the two films, and PET-MAD relaxed them, and then, with every mass set to 25 u, melted the middle of the stack at 5000 K, held it at 3200 K for 4.5 ps, cooled it to 1400 K in 9 ps and then to 100 K, and relaxed it. r²SCAN at 500 eV (PAW, Γ point, dipole correction) then relaxed it for up to 12 steps, towards 0.12 eV/Å. Atoms tagged 0 stayed where the potentials put them, and those tagged 2 moved as one body. The undoped stacks' and crystalline oxides' values were calculated beforehand in the DFT code, with the same PAW files. A threshold shift is the vacuum step of a blank, which is the same stack with a layer of HfO₂, less this stack's.", "check_against_measurements": "This method missed its check: for six elements, differences between mean shifts were 0.32 V off, where 0.25 was allowed and predicting no change gives 0.44. That supports a large change's direction, and not its size. The other quantities are unchecked. No measured shift was compared for Ce. Measured with Ti alone, in other stacks: about +0.25 V for 1 nm of its oxide (Maeng et al., Applied Physics Letters 96, 082905, 2010).", "limits": "There is no silicon channel, gate metal or fixed charge, and the layer was put at the interface by hand. The potentials have no explicit long-range electrostatics. PET-MAD's energies favour large dipoles more than r²SCAN's do, so it probably exaggerates differences between layers. The slab's free faces can set its gap. The melt's height is fixed by an assumed volume for each oxide, which the added thickness mostly repeats.", "note": "This is one small glass. Its step scatters from glass to glass by 0.6 to 1.2 V, depending on the layer, so only the mean of many is a prediction. A state's shares are as the DFT code divides it among the atoms, and another division would give other shares.", "zero_of_the_shifts": "The blank only adds HfO₂ to HfO₂, which should shift nothing, yet its vacuum step lies 0.26 ± 0.05 V from that of the stack with no layer, for an unknown cause. So the zero of these shifts is unsure by about that much, and those from the blank were mostly more negative than the measured ones.", "threshold_shift_of_all_cells_V": {"mean": -0.278, "standard_error": 0.061, "cells": 122, "mean_from_the_stack_with_no_layer": -0.015}, "r2SCAN": {"vacuum_step_hafnia_less_silica_eV": -1.679, "slab_gap_eV": 1.51, "highest_filled_state_shares": {"Si": 0.0, "O": 0.93, "Hf": 0.06, "Ti": 0.0, "Ce": 0.0}, "lowest_empty_state_shares": {"Si": 0.0, "O": 0.04, "Hf": 0.0, "Ti": 0.0, "Ce": 0.96}, "threshold_shift_V": -0.162, "largest_force_left_eV_per_angstrom": 0.102, "dopants": {"Ce": {"effective_coordination_number": 5.18, "oxygen_bond_angstrom": 2.259, "share_of_its_oxygens_on_Si": 0.4, "share_of_its_oxygens_on_Hf": 0.4}, "Ti": {"effective_coordination_number": 4.81, "oxygen_bond_angstrom": 1.895, "share_of_its_oxygens_on_Si": 0.28, "share_of_its_oxygens_on_Hf": 0.69}}, "Si_O_Si_bridges": 40, "oxygens_on_one_Si": 16, "O_O_bonds": 0}, "structure_from_the_learned_potentials": {"cell_angstrom": [10.5, 10.5, 29.0], "elements": "Si O O O O Si Si O O O Si O Si O O Si Si O Si Si O O O O O O O Si O O Si O O O O O O O Si O Si Si O O Si O Si O O O O Si O O O O Si O O O Si O O Si O O Si O O Si Si Si O O O O Hf O O Hf Hf O O O O O Hf O O O O O Hf O O O Hf O O O O O O Hf O O Hf Hf Hf O O O O O Hf O O Hf Hf Hf O O Hf O O Hf O O O O Hf Hf O O Hf O Hf O Hf Hf O Hf Hf O O Ti Ti O O Ti O Ti O Ti O O O Ti O O O O O O Ce O Ce O", "tags": "111110100100100011010101010011010011110010011010100100100001111001011011112111211211121112121122212211112122121221111112222221212122112222122222111111111111111111111111", "positions_angstrom": [[0.042, 4.427, 10.837], [9.481, 7.439, 13.073], [3.236, 9.548, 11.359], [6.482, 3.249, 15.113], [9.576, 5.701, 10.675], [1.683, 9.349, 5.863], [9.216, 6.776, 9.553], [3.358, 4.165, 8.458], [4.925, 0.256, 5.62], [0.572, 8.664, 11.38], [9.61, 0.079, 6.047], [5.833, 0.377, 8.087], [5.158, 3.307, 10.642], [0.012, 7.313, 8.739], [5.95, 8.423, 5.291], [5.747, 9.278, 8.357], [8.11, 2.424, 9.955], [5.14, 3.034, 12.267], [7.364, 8.308, 6.135], [7.404, 0.185, 12.043], [2.105, 6.207, 7.706], [2.157, 7.308, 17.874], [8.967, 1.576, 5.869], [0.45, 4.413, 12.416], [4.511, 8.769, 7.412], [5.386, 8.872, 9.825], [7.072, 8.589, 7.718], [4.584, 9.181, 5.817], [8.717, 9.755, 12.264], [0.348, 1.058, 16.67], [1.116, 0.447, 8.168], [3.498, 8.845, 15.775], [8.209, 4.13, 6.559], [3.106, 8.949, 5.14], [0.681, 3.112, 14.63], [8.752, 2.221, 15.484], [6.687, 3.181, 10.113], [5.931, 9.939, 12.022], [8.014, 2.541, 6.791], [8.266, 6.064, 8.459], [9.503, 8.423, 11.786], [0.682, 6.831, 7.334], [0.907, 7.991, 6.256], [1.134, 0.475, 12.326], [4.786, 9.008, 11.316], [1.533, 2.036, 8.153], [5.701, 6.384, 15.712], [8.243, 2.182, 8.363], [9.508, 3.155, 10.471], [2.145, 10.183, 7.174], [6.48, 2.259, 6.383], [1.62, 9.915, 11.202], [10.131, 0.107, 7.604], [10.202, 5.732, 6.678], [7.376, 1.107, 13.353], [7.892, 6.78, 5.966], [8.597, 5.654, 6.91], [3.987, 2.076, 7.193], [8.492, 9.428, 5.727], [8.65, 7.986, 10.455], [3.7, 1.593, 15.325], [3.204, 6.532, 10.133], [7.819, 1.012, 10.709], [5.31, 1.259, 6.824], [0.48, 10.253, 5.169], [4.02, 2.362, 9.845], [3.064, 2.584, 8.391], [1.37, 10.468, 9.685], [3.699, 3.155, 14.849], [2.675, 5.5, 9.026], [4.187, 6.07, 11.377], [0.382, 4.641, 14.033], [0.233, 10.031, 20.252], [6.957, 5.769, 16.638], [1.951, 9.353, 22.047], [5.713, 5.58, 14.315], [7.525, 1.034, 18.564], [1.514, 5.616, 14.725], [8.95, 9.353, 22.045], [3.827, 6.161, 18.508], [1.977, 8.81, 19.785], [3.702, 9.027, 23.859], [5.522, 1.704, 18.644], [9.305, 9.558, 15.012], [7.682, 3.273, 17.851], [1.947, 1.38, 21.845], [0.279, 6.173, 18.165], [0.161, 4.667, 20.114], [3.719, 10.229, 20.258], [5.45, 4.101, 22.045], [1.99, 10.178, 18.37], [8.951, 4.105, 22.049], [5.55, 3.368, 19.857], [3.6, 4.969, 20.249], [3.7, 1.334, 23.8], [0.2, 6.586, 23.81], [3.702, 10.466, 22.329], [6.141, 7.933, 15.501], [7.201, 6.585, 23.805], [1.952, 4.104, 22.044], [7.139, 7.726, 19.999], [7.105, 10.212, 20.097], [5.424, 4.857, 18.512], [2.222, 7.332, 15.766], [0.203, 3.775, 23.858], [5.037, 0.741, 15.001], [5.45, 7.88, 23.435], [0.2, 10.468, 22.33], [8.193, 4.106, 16.018], [7.199, 3.775, 23.86], [1.352, 2.199, 18.746], [0.2, 9.028, 23.858], [8.948, 1.381, 21.848], [1.111, 8.585, 14.531], [5.406, 8.827, 19.804], [0.324, 7.584, 19.685], [3.662, 2.448, 19.903], [8.846, 3.667, 19.475], [5.267, 9.544, 16.173], [8.95, 7.881, 23.436], [8.952, 6.632, 21.851], [3.702, 6.584, 23.807], [5.45, 2.629, 23.435], [5.448, 1.38, 21.849], [0.2, 1.334, 23.802], [2.014, 3.673, 19.924], [7.199, 9.026, 23.86], [4.884, 9.878, 18.129], [5.448, 6.628, 21.852], [9.422, 1.769, 19.067], [8.951, 2.629, 23.434], [1.95, 7.882, 23.439], [9.936, 4.382, 17.488], [7.317, 2.517, 20.211], [0.201, 5.22, 22.336], [5.452, 9.351, 22.043], [3.702, 5.218, 22.334], [7.201, 1.334, 23.806], [9.002, 8.563, 19.813], [7.201, 5.217, 22.333], [1.949, 6.632, 21.854], [1.951, 2.63, 23.431], [7.202, 10.468, 22.332], [3.7, 3.776, 23.859], [9.086, 9.873, 18.305], [9.928, 7.94, 14.798], [3.768, 0.967, 18.7], [2.084, 4.774, 18.16], [5.52, 7.387, 18.262], [4.751, 4.132, 13.69], [4.139, 6.218, 16.333], [7.122, 1.552, 15.086], [8.792, 6.725, 18.51], [6.964, 6.239, 18.679], [0.118, 7.132, 16.423], [5.024, 4.944, 10.549], [3.66, 5.26, 12.683], [0.22, 0.536, 18.426], [3.684, 7.685, 19.934], [6.972, 0.414, 16.655], [4.82, 7.478, 11.893], [3.424, 1.707, 16.958], [1.346, 4.7, 9.873], [2.347, 0.928, 14.791], [1.345, 3.042, 16.635], [7.299, 5.024, 20.131], [0.35, 0.514, 14.318], [9.415, 5.03, 14.663]]}, "structure_after_r2SCAN": {"cell_angstrom": [10.5, 10.5, 29.0], "elements": "Si O O O O Si Si O O O Si O Si O O Si Si O Si Si O O O O O O O Si O O Si O O O O O O O Si O Si Si O O Si O Si O O O O Si O O O O Si O O O Si O O Si O O Si O O Si Si Si O O O O Hf O O Hf Hf O O O O O Hf O O O O O Hf O O O Hf O O O O O O Hf O O Hf Hf Hf O O O O O Hf O O Hf Hf Hf O O Hf O O Hf O O O O Hf Hf O O Hf O Hf O Hf Hf O Hf Hf O O Ti Ti O O Ti O Ti O Ti O O O Ti O O O O O O Ce O Ce O", "tags": "111110100100100011010101010011010011110010011010100100100001111001011011112111211211121112121122212211112122121221111112222221212122112222122222111111111111111111111111", "positions_angstrom": [[0.041, 4.402, 10.777], [9.469, 7.39, 13.015], [3.29, 9.496, 11.36], [6.479, 3.169, 15.053], [9.578, 5.681, 10.655], [1.683, 9.349, 5.863], [9.218, 6.768, 9.545], [3.358, 4.165, 8.458], [4.925, 0.256, 5.62], [0.642, 8.592, 11.366], [9.61, 0.079, 6.047], [5.833, 0.377, 8.087], [5.158, 3.253, 10.639], [0.012, 7.313, 8.739], [5.95, 8.423, 5.291], [5.747, 9.278, 8.357], [8.12, 2.379, 9.946], [5.109, 2.95, 12.256], [7.364, 8.308, 6.135], [7.483, 0.125, 11.98], [2.105, 6.207, 7.706], [2.196, 7.172, 17.672], [8.967, 1.576, 5.869], [0.507, 4.366, 12.33], [4.511, 8.769, 7.412], [5.401, 8.839, 9.818], [7.072, 8.589, 7.718], [4.584, 9.181, 5.817], [8.85, 9.77, 12.241], [0.385, 0.932, 16.496], [1.116, 0.447, 8.168], [3.531, 8.748, 15.589], [8.209, 4.13, 6.559], [3.106, 8.949, 5.14], [0.659, 3.008, 14.502], [8.759, 2.131, 15.412], [6.696, 3.114, 10.157], [6.032, 9.841, 12.011], [8.014, 2.541, 6.791], [8.266, 6.064, 8.459], [9.563, 8.394, 11.754], [0.682, 6.831, 7.334], [0.907, 7.991, 6.256], [1.165, 0.44, 12.239], [4.841, 8.949, 11.316], [1.533, 2.036, 8.153], [5.769, 6.315, 15.514], [8.243, 2.182, 8.363], [9.508, 3.122, 10.459], [2.145, 10.183, 7.174], [6.48, 2.259, 6.383], [1.677, 9.853, 11.161], [10.131, 0.107, 7.604], [10.202, 5.732, 6.678], [7.456, 1.116, 13.235], [7.892, 6.78, 5.966], [8.597, 5.654, 6.91], [3.987, 2.076, 7.193], [8.492, 9.428, 5.727], [8.673, 7.99, 10.444], [3.695, 1.483, 15.159], [3.22, 6.501, 10.148], [7.863, 0.923, 10.625], [5.31, 1.259, 6.824], [0.48, 10.253, 5.169], [4.008, 2.338, 9.837], [3.064, 2.584, 8.391], [1.412, 10.414, 9.656], [3.675, 3.075, 14.788], [2.675, 5.5, 9.026], [4.208, 6.025, 11.378], [0.395, 4.551, 13.933], [0.263, 9.922, 20.062], [7.014, 5.723, 16.463], [1.992, 9.265, 21.846], [5.839, 5.484, 14.131], [7.561, 0.899, 18.399], [1.534, 5.49, 14.654], [8.991, 9.265, 21.844], [3.869, 6.045, 18.304], [2.02, 8.696, 19.614], [3.743, 8.939, 23.658], [5.581, 1.613, 18.442], [9.289, 9.512, 14.956], [7.687, 3.282, 17.741], [1.988, 1.293, 21.644], [0.33, 6.03, 17.997], [0.215, 4.559, 19.928], [3.764, 10.119, 20.068], [5.491, 4.014, 21.844], [2.012, 10.053, 18.193], [8.992, 4.017, 21.848], [5.621, 3.27, 19.65], [3.642, 4.87, 20.051], [3.741, 1.246, 23.599], [0.24, 6.498, 23.609], [3.743, 10.378, 22.128], [6.186, 7.867, 15.295], [7.242, 6.497, 23.604], [1.993, 4.017, 21.843], [7.185, 7.601, 19.8], [7.131, 10.095, 19.91], [5.463, 4.758, 18.306], [2.246, 7.252, 15.589], [0.244, 3.687, 23.658], [5.04, 0.655, 14.817], [5.491, 7.793, 23.234], [0.241, 10.38, 22.129], [8.215, 4.023, 15.885], [7.24, 3.688, 23.66], [1.385, 2.067, 18.589], [0.241, 8.941, 23.658], [8.989, 1.294, 21.648], [1.094, 8.508, 14.406], [5.448, 8.697, 19.62], [0.382, 7.464, 19.506], [3.725, 2.345, 19.713], [8.884, 3.544, 19.337], [5.29, 9.453, 15.983], [8.991, 7.794, 23.235], [8.993, 6.545, 21.65], [3.743, 6.497, 23.606], [5.491, 2.542, 23.234], [5.489, 1.292, 21.648], [0.241, 1.247, 23.601], [2.073, 3.546, 19.746], [7.24, 8.938, 23.659], [4.927, 9.758, 17.949], [5.489, 6.54, 21.651], [9.444, 1.668, 18.808], [8.992, 2.542, 23.234], [1.991, 7.794, 23.238], [10.018, 4.235, 17.289], [7.366, 2.377, 20.04], [0.242, 5.132, 22.135], [5.492, 9.264, 21.842], [3.742, 5.131, 22.133], [7.242, 1.246, 23.605], [9.052, 8.407, 19.644], [7.242, 5.129, 22.132], [1.99, 6.545, 21.653], [1.992, 2.542, 23.23], [7.243, 10.38, 22.131], [3.741, 3.688, 23.658], [9.127, 9.726, 18.136], [9.914, 7.891, 14.733], [3.842, 0.849, 18.528], [2.142, 4.629, 17.976], [5.559, 7.276, 18.074], [4.747, 4.068, 13.646], [4.21, 6.124, 16.114], [7.128, 1.482, 14.978], [8.852, 6.547, 18.374], [7.0, 6.115, 18.489], [0.122, 7.035, 16.29], [5.044, 4.892, 10.565], [3.652, 5.219, 12.673], [0.243, 0.39, 18.251], [3.717, 7.572, 19.731], [6.982, 0.302, 16.493], [4.866, 7.422, 11.887], [3.452, 1.545, 16.803], [1.332, 4.693, 9.816], [2.326, 0.854, 14.643], [1.383, 2.908, 16.488], [7.313, 4.899, 19.966], [0.277, 0.462, 14.174], [9.42, 4.935, 14.517]]}, "run_times": ["melt and quench of 2 cells with the learned potential PET-MAD, 64 runs (168 atoms): 2,931 to 5,860 s each on 4 vCPUs (AMD EPYC).", "r²SCAN relaxation, 128 runs (168 atoms): 215 to 11,271 s each on 16 vCPUs (AMD EPYC, Intel Xeon).", "HSE06 single point, 4 runs (168 atoms): 455 to 694 s each on 16 vCPUs (AMD EPYC)."]}